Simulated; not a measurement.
{"formula": "Na2Ni3Se4", "space_group": "Fmmm", "property": "spin–orbit splittings at the band edges", "method": {"name": "r²SCAN with spin–orbit coupling", "program": "dft", "known_error": "In our tests on 11 semiconductors with no atom heavier than tellurium, r²SCAN's split-off energies were typically 5% under the measured ones (in Carrier and Wei, arXiv:cond-mat/0403409), while its gaps are usually too narrow, and its spin splittings have had only one test against measurement (Sakano et al., arXiv:1205.3005)."}, "notes": ["The bands, and so the gap, were made self-consistent with spin–orbit coupling, with no atom moved.", "The crystal has an inversion, which with time reversal keeps every level twofold, so no band's spins are split.", "Coordinates of k are in the reciprocal axes of the conventional cell."], "caution": "The crystal's structure or ground state is in some doubt; see the notes after the results.", "values": {"r²SCAN_gap_without_the_coupling_eV": 0.18, "r²SCAN_gap_with_the_coupling_eV": 0.17, "valence_top_at": "near k = (0.5, 0, 0)", "conduction_bottom_at": "near k = (0.47, 0.01, 0.99)", "valence_spin_splitting_meV": 0, "valence_spin_splitting_coefficient_α_eV_Å": 0, "conduction_spin_splitting_meV": 0, "conduction_spin_splitting_coefficient_α_eV_Å": 0}, "structure": {"cell": {"a": 5.538, "b": 10.924, "c": 12.112}, "sites": [["Na", "8i", 0, 0, 0.3559], ["Ni", "4a", 0, 0, 0], ["Ni", "8e", 0.25, 0.25, 0], ["Se", "16m", 0, 0.1555, 0.1284]], "relaxed_in": "r²SCAN", "starting_structure": "a calculated one, made by putting other elements into a structure from the Materials Project or the Crystallography Open Database and relaxing it with the learned potential PET-OMat"}, "ground_state": {"method": "r²SCAN", "program": "dft", "energy_above_hull_meV_per_atom": 34, "magnetic_order": "none"}, "notes_on_the_results": {"notes": ["Without the coupling, neither edge is a threefold level that lies clear of the other bands, so no split-off energy is given.", "The remaining notes are on the crystal's structure and ground state.", "In r²SCAN, a gap as narrow as this crystal's is often half the real one, or less."]}, "run_times": {"this_property": ["r²SCAN+SOC single point with band energies (9 atoms, 96 k-points, with a search for the band edges over many further k-points): 9 s on 16 vCPUs (AMD EPYC)."]}}